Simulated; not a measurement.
{"material": "amorphous Sb₃₂Se₆₃S₅", "nominal_atomic_percent": {"S": 5.0, "Sb": 32.0, "Se": 63.0}, "how_its_cells_were_made": "A learned potential (a NEP) cooled 6 melts of about 100 atoms (starting temperature 1200 K) at 0.7 K/ps, under 0.3 GPa, and another, PET-MAD, annealed them. VASP, in r²SCAN+rVV10 without spin, then relaxed each glass's atoms and volume at 0 K. The melts were cooled under a load, which was chosen to bring six trial glasses near their measured densities. So fast a quench leaves more disorder than a real glass has, and the composition may really crystallise or unmix.", "cell": "Number 5 of 6. One cell's values scatter about the glass's.", "atoms_in_the_cell": {"S": 5, "Sb": 32, "Se": 63}, "structure": {"method": "A learned potential's quench, last relaxed in r²SCAN+rVV10 by our DFT code.", "cubic_cell_side_angstrom": 14.413, "positions_angstrom": {"S": [[4.77, 3.55, 3.36], [1.32, 8.14, 5.9], [7.49, 10.85, 8.69], [2.27, 14.17, 7.58], [9.17, 5.71, 5.46]], "Sb": [[7.92, 10.67, 11.34], [6.5, 7.98, 8.57], [2.63, 10.74, 3.85], [8.18, 14.21, 13.2], [9.16, 0.95, 4.01], [7.69, 11.65, 4.62], [1.33, 11.91, 7.25], [11.56, 12.48, 4.23], [10.87, 7.43, 13.7], [8.5, 3.15, 0.68], [5.62, 11.42, 1.1], [0.73, 12.35, 12.3], [0.6, 2.8, 7.92], [8.92, 7.22, 3.45], [11.71, 4.47, 4.05], [3.01, 0.0, 9.94], [1.03, 0.87, 1.46], [4.56, 14.31, 5.21], [4.28, 6.64, 5.78], [12.12, 4.25, 10.33], [6.61, 7.16, 14.15], [0.9, 4.35, 12.91], [2.28, 3.9, 3.23], [0.43, 8.24, 12.77], [1.24, 7.29, 3.54], [14.26, 6.37, 6.83], [11.38, 11.01, 13.06], [5.62, 12.43, 8.7], [5.64, 3.88, 12.39], [11.66, 10.92, 7.64], [4.13, 9.82, 11.96], [11.41, 0.84, 7.02]], "Se": [[5.33, 5.58, 8.87], [8.78, 8.72, 0.61], [1.04, 6.62, 0.23], [10.46, 8.88, 11.56], [2.67, 7.14, 11.52], [12.5, 0.52, 4.65], [7.28, 14.26, 7.99], [10.69, 5.89, 2.06], [9.78, 0.89, 0.56], [13.63, 4.18, 2.19], [0.76, 9.59, 2.5], [8.02, 1.82, 11.53], [2.45, 2.93, 0.69], [11.73, 1.77, 11.1], [11.06, 7.34, 8.51], [2.51, 7.61, 9.21], [3.56, 2.66, 9.5], [1.71, 10.32, 13.75], [6.38, 8.24, 5.94], [8.65, 10.84, 14.18], [4.16, 9.25, 8.8], [9.39, 7.49, 6.85], [1.72, 4.47, 6.21], [6.19, 2.12, 14.3], [6.78, 13.94, 3.65], [5.73, 12.07, 11.91], [12.22, 13.12, 0.14], [5.7, 1.32, 7.1], [3.86, 7.3, 3.32], [14.41, 1.65, 12.66], [0.28, 4.5, 9.92], [6.93, 6.06, 2.15], [1.49, 1.54, 3.92], [13.2, 11.04, 11.23], [4.55, 5.55, 14.03], [4.94, 11.93, 6.12], [12.47, 10.3, 5.26], [8.15, 3.17, 3.25], [9.58, 11.85, 2.73], [6.32, 10.0, 3.11], [13.44, 12.79, 8.09], [8.67, 5.92, 10.5], [9.98, 12.92, 6.34], [9.27, 2.16, 6.28], [5.34, 4.21, 5.38], [6.47, 8.34, 11.61], [4.67, 9.09, 0.24], [0.45, 0.59, 10.56], [13.05, 8.61, 8.26], [12.72, 6.74, 4.76], [3.32, 2.67, 11.86], [9.69, 1.57, 9.88], [13.13, 2.14, 1.16], [2.17, 11.63, 10.3], [9.9, 12.94, 11.6], [3.41, 12.45, 2.01], [8.41, 5.34, 12.8], [12.76, 5.22, 12.71], [13.28, 12.27, 1.99], [12.47, 9.19, 0.33], [7.45, 4.49, 9.11], [12.58, 3.4, 7.09], [1.07, 12.62, 4.73]]}}, "density": {"method": "The volume that VASP's r²SCAN+rVV10 gave after the learned potential's quench.", "known_error": "It was about 4% under the measured density in 32 chalcogenide glasses and films.", "g_per_cm3": 5.01}, "thermal_conductivity": {"method": "Calculated by the harmonic theory of Allen and Feldman, in r²SCAN+rVV10 without spin, by our plane-wave PAW DFT code. That relaxed the cell's atoms again at its volume, to 0.003 eV/Å, and found its force constants by perturbation theory, at 300 eV and Γ. They were interpolated to 4×4×4 wavevectors. The long-ranged forces of the Born charges are left out in this cell, where the filled and empty levels at that k-point, which may be a defect's, lie within 0.5 eV, and the levels there are smeared by 0.05 eV. A mode's diffusivity sums its couplings to the others by the heat flux, and we gave that sum's delta function a Gaussian's standard deviation of 0.34 meV, which is four spacings of the lower half of the modes. The modes have Bose–Einstein statistics, and the structure is frozen at every temperature. Anharmonicity, the long free paths of sound waves, any electrons' heat and a film's interfaces are left out.", "known_error": "It usually reads low, and it failed its check on changes. For about 35 chalcogenide glasses and films at room temperature, it gave a median of about 0.75 of the measured value, and 0.6 to 1.15 for eight in ten. Most bulk selenides read about 0.7, as did Ge₂Sb₂Te₅, the best-measured film, while one laboratory's films and two Te-rich glasses mostly read high. It followed the changes among bulk Ge–Ga–Se glasses, but among like tellurides it did worse than assuming none. Other temperatures are unchecked, and many such glasses soften or crystallise below 600 K.", "at_300_k_w_per_m_k": 0.162, "along_x_y_and_z_at_300_k_w_per_m_k": [0.173, 0.151, 0.161], "by_temperature_w_per_m_k": {"100 K": 0.148, "150 K": 0.156, "200 K": 0.159, "250 K": 0.161, "300 K": 0.162, "400 K": 0.163, "500 K": 0.163, "600 K": 0.163}}, "run_times": ["r²SCAN+rVV10 relaxation, perturbation theory and Allen–Feldman sums in our DFT code (100 atoms): 893 s on 16 vCPUs (AMD EPYC)."]}